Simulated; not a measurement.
{"formula": "BiHgN", "space_group": "P-1", "property": "pair of antisites", "of": {"defect": "Bi and Hg on each other's sites", "charge": 0}, "method": {"name": "r²SCAN+rVV10 supercell, relaxed in a fixed cell", "program": "dft", "known_error": "It wasn't checked against measurement; in our tests larger cells changed it by up to 0.52 eV, and may change it by more where the two atoms aren't neighbours or leave their sites."}, "notes": ["An element's sites are numbered in the order in which the structure lists them.", "The values leave out spin–orbit coupling."], "caution": "Some of these results are doubtful; see the notes after them.", "structure": {"cell": {"a": 3.345, "b": 9.539, "c": 11.54, "alpha": 80.81, "beta": 92.31, "gamma": 84.49}, "sites": [["Bi", "2i", -0.2078, 0.3354, 0.2781], ["Bi", "2i", 0.3312, 0.3454, 0.7722], ["Hg", "2i", 0.1153, 0.3407, 0.5223], ["Hg", "2i", 0.247, 0.3544, 0.035], ["N", "2i", 0.0224, 0.9971, 0.0477], ["N", "2i", 0.4781, 0.0031, 0.4523]], "relaxed_in": "r²SCAN+rVV10", "starting_structure": "a calculated one from the Alexandria database"}, "values": {"energy_to_exchange_two_nearby_atoms_eV": null}, "ground_state": {"method": "r²SCAN+rVV10", "program": "dft", "energy_above_hull_meV_per_atom": 128, "magnetic_order": "none"}, "notes_on_the_results": {"notes": ["Another defect let the crystal relax to a form that is 10 meV per atom lower, so the crystal may be unstable, though in a metal so small a gain may come from the sampling of k-points.", "Its energy isn't settled. Of the 19 atoms over 5.2 Å away, it moves 11 by more than the 0.5 Å that is allowed. The largest such move is N's 1.81 Å, so the supercell may be too small for it, or the crystal unstable. In a supercell of 48 atoms that repeats every 11.1 Å, the calculation gave −0.21 eV for the exchange of Bi2–Hg1 (2.95 Å). The swap is set against the supercell relaxed without it, which lies 0.03 eV above the undistorted crystal. A lone swap's energy in this crystal may be very different, so nothing here counts as a value. A learned potential (PET-OMat) finds the crystal itself ready to distort, which may be its own error, so DFT started from the undistorted crystal. Other minima weren't looked for, and one may be lower.", "The remaining notes are on the crystal's structure and ground state.", "The crystal's relaxation moved far from the starting structure.", "Spin–orbit coupling takes the ground state's density of states at the Fermi level from 0.17 to 0.26 per eV per atom."]}, "run_times": {"this_property": ["The learned potential PET-OMat, relaxations of a supercell with an antisite pair (48 atoms, 5 defect positions): 81 s on 16 vCPUs (AMD EPYC).", "r²SCAN+rVV10 relaxation in a fixed cell, 6 runs (48 atoms, 12 k-points): from 3.0 min (19 steps) to 6.8 min (38 steps) on 16 vCPUs (AMD EPYC), summing to 29 min.", "r²SCAN+rVV10 single point, 5 runs: from 7 s (12 atoms, 48 k-points) to 7.3 min (48 atoms, 120 k-points) on 16 vCPUs (AMD EPYC), summing to 15 min.", "Together these used 12 vCPU-hours.", "Its runs, timed or not, include those on the perfect crystal."]}}